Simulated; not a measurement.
{"formula": "ZrTi3Ni2", "space_group": "C2/m", "property": "orbital make-up of the electronic states", "method": {"name": "r²SCAN, with Löwdin's projections of the states", "program": "our DFT code", "known_error": "In our tests on 61 crystals, our DFT code and VASP agreed within 0.05 eV on a centre and 1 point on a share nine times in ten, but another choice of orbitals often changes a share by 10 to 60% of itself, and typically moves a centre by 0.1 eV, or by 0.3 for an early metal's d and 0.7 for a metal's p."}, "notes": ["Our DFT code projects the states on free atoms' orbitals, made orthogonal by Löwdin's method, and our own script averages over energy, so counts and shares are approximate.", "A shell's centre is the mean energy of the middle 80% of its filled states, over all its element's atoms, and its marks are the means around their 10% and 90% points. Its count includes its share of the bonds, so a formally empty shell has one too.", "Energies are from the Fermi level, and states are counted down to −12 eV, or −17 for Zr 4d and Ti 3d. A shell may have gaps between its marks, so its centre is a mean and needn't be a level. Weight in a distant band can pull a mark far out, and the centre too.", "Densities of states are of both spins, and are converged to about 5%, except beside narrow peaks and in dips. Those at the Fermi level are averaged over about 0.1 eV, so beside a steep edge they take in its tail.", "The rest of the states lies in shells that aren't named, such as most elements' outer s, or in no orbital, as between the atoms. Most metals' empty p shells aren't projected on, so their neighbours' counts and shares take in part of that weight."], "caution": "The crystal's structure or ground state is in some doubt; see the notes after the results.", "structure": {"cell": {"a": 13.594, "b": 4.261, "c": 7.53, "beta": 120.7}, "sites": [["Zr", "4i", 0.1263, 0, 0.1885], ["Ti", "4i", 0.0575, 0, 0.7154], ["Ti", "4i", 0.3004, 0, 0.9823], ["Ti", "4i", 0.3834, 0, 0.4599], ["Ni", "4i", 0.236, 0, 0.5941], ["Ni", "4i", 0.5008, 0, 0.1648]], "relaxed_in": "r²SCAN", "starting_structure": "a calculated one from the Alexandria database"}, "values": {"filled_shells": {"Zr 4d": {"electrons_per_atom": 3.3, "centre_eV": -2.2, "lower_mark_eV": -4.1, "upper_mark_eV": -0.4}, "Ti 3d": {"electrons_per_atom": 3.0, "centre_eV": -1.5, "lower_mark_eV": -3.3, "upper_mark_eV": -0.3}, "Ni 3d": {"electrons_per_atom": 8.8, "centre_eV": -2.49, "lower_mark_eV": -3.4, "upper_mark_eV": -1.3}}, "states_at_the_fermi_level_per_eV_per_atom": 0.81, "mean_states_per_eV_per_atom_in_ranges_from_the_fermi_level": {"−1.5 to 0 eV": 1.06, "−0.3 to 0 eV": 0.91, "0 to 0.3 eV": 0.8, "0 to 1.5 eV": 1.17}, "shares_at_the_fermi_level_percent": {"Ti 3d": 57, "Zr 4d": 16, "Ni 3d": 14, "the rest": 13}, "states_at_the_fermi_level_per_eV_per_atom_of_its_element": {"Zr 4d": 0.78, "Ti 3d": 0.92, "Ni 3d": 0.34}}, "ground_state": {"method": "r²SCAN", "program": "our DFT code", "energy_above_hull_meV_per_atom": 83, "magnetic_order": "ferromagnetic", "kind_of_order_is_decided_in_this_method": false}, "notes_on_the_results": {"notes": ["Within 1.5 eV of the Fermi level the density of states, per eV and atom and averaged over about 0.1 eV, is highest (1.56) at +1.20 eV. Within 1.5 eV of the Fermi level it is lowest (0.77) at +0.10 eV.", "The remaining notes are on the crystal's structure and ground state.", "The magnetic order is undecided, since the lowest states are too close to rank with confidence. DFT often gives a metal weak moments that the real one lacks, so this one's may not be real."]}, "run_times": {"this_property": ["Our DFT code, r²SCAN single point with density of states (12 atoms, 10×10×10 k-mesh, 18×18×18 k-mesh for the density of states, spin-polarised): 8.9 min on 16 vCPUs (Intel Xeon)."]}}